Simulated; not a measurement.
{"formula": "Rb4CrNp3S8", "space_group": "R-3m", "property": "orbital make-up of the electronic states", "method": {"name": "r²SCAN+rVV10, with Löwdin's projections of the states", "program": "our DFT code", "known_error": "In our tests on 61 crystals, our DFT code and VASP agreed within 0.05 eV on a centre and 1 point on a share nine times in ten, but another choice of orbitals often changes a share by 10 to 60% of itself, and typically moves a centre by 0.1 eV, or by 0.3 for an early metal's d and 0.7 for a metal's p."}, "notes": ["Our DFT code projects the states on free atoms' orbitals, made orthogonal by Löwdin's method, and our own script averages over energy, so counts and shares are approximate.", "A shell's centre is the mean energy of the middle 80% of its filled states, over all its element's atoms, and its marks are the means around their 10% and 90% points. Its count includes its share of the bonds, so a formally empty shell has one too.", "Energies are from the Fermi level, and states are counted down to −12 eV, or −17 for Rb 4p, Cr 3d, Np 6d and S 3p. A shell may have gaps between its marks, so its centre is a mean and needn't be a level. Weight in a distant band can pull a mark far out, and the centre too.", "In reality the 5f states of Np are much changed by spin–orbit coupling and by correlation, which are left out, so their figures are only a rough guide.", "Densities of states are of both spins, and are converged to about 5%, except beside narrow peaks and in dips. Those at the Fermi level are averaged over about 0.1 eV, so beside a steep edge they take in its tail.", "The empty d shell of Rb isn't projected on, though those of Ca, Sr and Ba are. So the other atoms' figures take in part of that weight, and can read up to about a fifth higher than they would beside one of those three.", "The rest of the states lies in shells that aren't named, such as most elements' outer s, or in no orbital, as between the atoms. Most metals' empty p shells aren't projected on, so their neighbours' counts and shares take in part of that weight.", "The d shell of Np is wide enough to take in part of the neighbours' states, so its weight in the filled states and at the Fermi level can be too high.", "These states are calculated without spin–orbit coupling, which would split Rb 4p.", "The remaining notes are on the crystal's structure and ground state.", "A partly filled 5f shell has several states in r²SCAN, and a calculation can end in one that is up to 0.1 eV per atom above the lowest, with another gap and another ranking of the magnetic orders.", "The ground state's moments on neptunium are the spins alone, without the orbital moments that spin–orbit coupling brings. The real moments on neptunium, and their order, may be quite different, or they may vanish.", "r²SCAN puts the filled 5f levels of neptunium too high and the empty ones too low, which can close a gap, and then makes its magnetic order unreliable.", "r²SCAN+rVV10 can give a metal moments that are too large, or that the real one lacks, and can choose the wrong order."], "caution": "The crystal's structure or ground state is in some doubt; see the notes after the results.", "values": {"filled_shells": {"Rb 4p": {"electrons_per_atom": 6.0, "centre_eV": -12.14, "lower_mark_eV": -13.0, "upper_mark_eV": -11.7}, "Cr 3d": {"electrons_per_atom": 4.6, "centre_eV": -2.92, "lower_mark_eV": -4.3, "upper_mark_eV": -1.7}, "Np 6d": {"electrons_per_atom": 2.0, "centre_eV": null, "lower_mark_eV": null, "upper_mark_eV": -2.5}, "Np 5f": {"electrons_per_atom": 4.1, "centre_eV": -0.9, "lower_mark_eV": -2.5, "upper_mark_eV": -0.4}, "S 3p": {"electrons_per_atom": 4.8, "centre_eV": -3.37, "lower_mark_eV": -4.6, "upper_mark_eV": -2.4}}, "states_at_the_fermi_level_per_eV_per_atom": 0.16, "mean_states_per_eV_per_atom_in_ranges_from_the_fermi_level": {"−1.5 to 0 eV": 0.5, "−0.3 to 0 eV": 0.23, "0 to 0.3 eV": 0.35, "0 to 1.5 eV": 0.51}, "shares_at_the_fermi_level_percent": {"Np 5f": 42, "Cr 3d": 24, "S 3p": 23, "Np 6d": 5, "the rest": 5}, "states_at_the_fermi_level_per_eV_per_atom_of_its_element": {"Cr 3d": 0.62, "Np 6d": 0.047, "Np 5f": 0.36, "S 3p": 0.073}}, "structure": {"cell": {"a": 8.061, "c": 22.874}, "sites": [["Rb", "3a", 0, 0, 0], ["Rb", "9e", 0.5, 0, 0], ["Cr", "3b", 0, 0, 0.5], ["Np", "9d", 0.5, 0, 0.5], ["S", "6c", 0, 0, 0.2339], ["S", "18h", 0.1566, 0.8434, 0.563]], "relaxed_in": "r²SCAN+rVV10", "starting_structure": "a calculated one from the Alexandria database"}, "ground_state": {"method": "r²SCAN+rVV10", "program": "our DFT code", "energy_above_hull_meV_per_atom": 50, "magnetic_order": "ferromagnetic", "kind_of_order_is_decided_in_this_method": false}, "notes_on_the_results": {"notes": ["Part of Np 6d lies far down, among the s bands, which pull its lower mark down to −13.3 eV, and can pull its centre too, which comes out at −5.15 eV, so neither is given as a value.", "Within 1.5 eV of the Fermi level the density of states, per eV and atom and averaged over about 0.1 eV, is highest (1.54) at −0.85 eV. It stays above half of that from −1.03 to −0.53 eV. Unaveraged, it is under 0.002, as in a gap or a very light band, from about −1.88 to −1.02 eV.", "The remaining notes are on the crystal's structure and ground state.", "The magnetic order is undecided, since the lowest states are too close to rank with confidence.", "The Cr ions lie on a symmetry axis and, by a rough count from the net moment, may have their d level partly filled, and no run started from a Jahn–Teller distortion that alternates from ion to ion. So r²SCAN+rVV10 could have missed a gap that needs such a distortion, or an order of the orbitals or charges.", "The ground state's bands, in r²SCAN+rVV10, touch or overlap only slightly, and that functional can close a real gap.", "A further run with spin–orbit coupling ended with markedly other moments than the ground state's, which may or may not be the coupling's doing."]}, "run_times": {"this_property": ["Our DFT code, r²SCAN+rVV10 single point with density of states (16 atoms, 6×6×6 k-mesh, 10×10×10 k-mesh for the density of states, spin-polarised): 1.7 min on 16 vCPUs (AMD EPYC)."]}}